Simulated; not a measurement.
{"series": "Crystals of Ga with 3 ligands bound by 1 H, 1 ligand bound by 1 N", "what_changes": "the ligands, or the crystal's form", "about": "These values are gathered from the members' own records, and the series may have further members that aren't given here. A pair of members is compared in the methods that have both. The methods disagree on it if two put it in opposite orders, each by more than any stated margin, and it's otherwise too close to tell if one is within that margin. Signs are counted likewise. A percentage is null where the mean size is within the margin. Agreement between methods doesn't show that they're right.", "quantities": [{"quantity": "the static energy of sublimation, in kJ/mol", "methods_and_checks": ["Plane-wave PAW DFT in VASP 6.6.1, at 520 eV, without spin–orbit coupling. rev-vdW-DF2 relaxed the crystal, with its cell and in its starting symmetry unless a mode at Γ proved clearly unstable, and the free molecule. r²SCAN-D4, r²SCAN+rVV10 and, in all but the dearest crystals, PBE0-D4 are single points on those structures. The compound is taken to stay this crystal and to evaporate whole: melting, other crystal forms, the loss of a ligand and decomposition weren't calculated, so a value doesn't show that it can be sublimed. In a check against measurements, rev-vdW-DF2 met our marks for enthalpies and temperatures, but missed our mark for changes between like compounds. They're mostly halides, carbonyls, cyclopentadienyls and β-diketonates, with no amide or alkoxide. Some vibrations, single points and gases' shapes were redone after its first scores. On 69 measured crystals the enthalpy's mean error was 13% in rev-vdW-DF2, 13% in r²SCAN-D4, 19% in r²SCAN+rVV10 and 11% in PBE0-D4, with biases of +8%, +3%, +17% and +3%. Part of that is the measurements', as two of one compound differ by 13% on average, in the 39 that have several. In rev-vdW-DF2 the change between 92 like pairs was off by 14 kJ/mol (81% of its mean size), with the right sign in 40 of the 53 changes of 10 kJ/mol or more. On 29, the kelvins at which a measured pressure is reached were off by 8%, 12%, 8% and 12%, in that order of methods, and the pressures by a mean 1.0, 1.6, 1.0 and 1.7 powers of ten. For the 16 metal-organics, hypothetical packings included, log10 of the calculated pressure over the measured one averaged +1.2, +1.9, +0.1 and +2.4, and 9 M(acac)3's entropies of sublimation were 12 to 20% too high, which r²SCAN+rVV10's high enthalpies offset. Hypothetical packings were off by 24% in 25 enthalpies and 15% in 6 temperatures, in rev-vdW-DF2. The worst temperature, ZrBr4's, was off by -44%."], "members": [{"member": "Ga(CH5N)H3 (CH5N is CN) in C2/c, COD 7000099", "rev-vdW-DF2": 79.3, "r²SCAN-D4": 79.5, "r²SCAN+rVV10": 81.8, "PBE0-D4": 86.4}, {"member": "Ga(C2H7N)H3 (C2H7N is CNC) in C2/c, COD 7010705", "rev-vdW-DF2": 73.9, "r²SCAN-D4": 73.6, "r²SCAN+rVV10": 77.0, "PBE0-D4": 78.6}, {"member": "Ga(NMe3)H3 (NMe3 is CN(C)C) in R3m, COD 7027051", "rev-vdW-DF2": 66.0, "r²SCAN-D4": 64.5, "r²SCAN+rVV10": 68.5, "PBE0-D4": 67.6}, {"member": "Ga(C4H11N)H3 (C4H11N is CC(C)(C)N) in Pnma, COD 7000100", "rev-vdW-DF2": 82.8, "r²SCAN-D4": 79.9, "r²SCAN+rVV10": 84.3, "PBE0-D4": 85.1}, {"member": "Ga(C5H13N3)H3 (C5H13N3 is CN(C)C(=N)N(C)C) in P2_1/c, COD 7008343", "rev-vdW-DF2": 108.7, "r²SCAN-D4": 105.0, "r²SCAN+rVV10": 112.1, "PBE0-D4": 107.4}], "agreement": {"margin": 2.0, "all methods": {"on_each_member's_sign": {"agree": 5, "disagree": 0}, "on_each_pair's_order": {"agree": 9, "disagree": 0, "too_close_to_tell": 1}}, "r²SCAN-D4 against rev-vdW-DF2": {"on_each_member's_sign": {"agree": 5, "disagree": 0}, "on_each_pair's_order": {"agree": 9, "disagree": 0, "too_close_to_tell": 1}, "mean_difference": -1.64, "mean_absolute_difference_as_percent_of_the_mean_size": 2.1, "mean_absolute_difference_in_changes_between_members_as_percent_of_their_mean_size": 11.0}, "r²SCAN+rVV10 against rev-vdW-DF2": {"on_each_member's_sign": {"agree": 5, "disagree": 0}, "on_each_pair's_order": {"agree": 10, "disagree": 0}, "mean_difference": 2.6, "mean_absolute_difference_as_percent_of_the_mean_size": 3.2, "mean_absolute_difference_in_changes_between_members_as_percent_of_their_mean_size": 4.7}, "PBE0-D4 against rev-vdW-DF2": {"on_each_member's_sign": {"agree": 5, "disagree": 0}, "on_each_pair's_order": {"agree": 9, "disagree": 0, "too_close_to_tell": 1}, "mean_difference": 2.88, "mean_absolute_difference_as_percent_of_the_mean_size": 4.1, "mean_absolute_difference_in_changes_between_members_as_percent_of_their_mean_size": 21.1}}}, {"quantity": "the temperature at which the crystal's vapour pressure is 133 Pa, in K", "methods_and_checks": ["Plane-wave PAW DFT in VASP 6.6.1, at 520 eV, without spin–orbit coupling. rev-vdW-DF2 relaxed the crystal, with its cell and in its starting symmetry unless a mode at Γ proved clearly unstable, and the free molecule. r²SCAN-D4, r²SCAN+rVV10 and, in all but the dearest crystals, PBE0-D4 are single points on those structures. The compound is taken to stay this crystal and to evaporate whole: melting, other crystal forms, the loss of a ligand and decomposition weren't calculated, so a value doesn't show that it can be sublimed. Every method shares rev-vdW-DF2's harmonic vibrations. The crystal has no thermal expansion or disorder, which overstates the entropy of sublimation and the pressure. The gas is ideal, with one conformer and any mirror image. Above its melting point the real pressure is the liquid's, which is lower. In a check against measurements, rev-vdW-DF2 met our marks for enthalpies and temperatures, but missed our mark for changes between like compounds. They're mostly halides, carbonyls, cyclopentadienyls and β-diketonates, with no amide or alkoxide. Some vibrations, single points and gases' shapes were redone after its first scores. On 69 measured crystals the enthalpy's mean error was 13% in rev-vdW-DF2, 13% in r²SCAN-D4, 19% in r²SCAN+rVV10 and 11% in PBE0-D4, with biases of +8%, +3%, +17% and +3%. Part of that is the measurements', as two of one compound differ by 13% on average, in the 39 that have several. In rev-vdW-DF2 the change between 92 like pairs was off by 14 kJ/mol (81% of its mean size), with the right sign in 40 of the 53 changes of 10 kJ/mol or more. On 29, the kelvins at which a measured pressure is reached were off by 8%, 12%, 8% and 12%, in that order of methods, and the pressures by a mean 1.0, 1.6, 1.0 and 1.7 powers of ten. For the 16 metal-organics, hypothetical packings included, log10 of the calculated pressure over the measured one averaged +1.2, +1.9, +0.1 and +2.4, and 9 M(acac)3's entropies of sublimation were 12 to 20% too high, which r²SCAN+rVV10's high enthalpies offset. Hypothetical packings were off by 24% in 25 enthalpies and 15% in 6 temperatures, in rev-vdW-DF2. The worst temperature, ZrBr4's, was off by -44%."], "members": [{"member": "Ga(CH5N)H3 (CH5N is CN) in C2/c, COD 7000099", "rev-vdW-DF2": 311.0, "r²SCAN-D4": 312.0, "r²SCAN+rVV10": 321.0, "PBE0-D4": 341.0}, {"member": "Ga(C2H7N)H3 (C2H7N is CNC) in C2/c, COD 7010705", "rev-vdW-DF2": 296.0, "r²SCAN-D4": 294.0, "r²SCAN+rVV10": 309.0, "PBE0-D4": 316.0}, {"member": "Ga(NMe3)H3 (NMe3 is CN(C)C) in R3m, COD 7027051", "rev-vdW-DF2": 278.0, "r²SCAN-D4": 271.0, "r²SCAN+rVV10": 289.0, "PBE0-D4": 285.0}], "agreement": {"margin": 5.0, "all methods": {"on_each_member's_sign": {"agree": 3, "disagree": 0}, "on_each_pair's_order": {"agree": 3, "disagree": 0}}, "r²SCAN-D4 against rev-vdW-DF2": {"on_each_member's_sign": {"agree": 3, "disagree": 0}, "on_each_pair's_order": {"agree": 3, "disagree": 0}, "mean_difference": -2.67, "mean_absolute_difference_as_percent_of_the_mean_size": 1.1, "mean_absolute_difference_in_changes_between_members_as_percent_of_their_mean_size": 24.2}, "r²SCAN+rVV10 against rev-vdW-DF2": {"on_each_member's_sign": {"agree": 3, "disagree": 0}, "on_each_pair's_order": {"agree": 3, "disagree": 0}, "mean_difference": 11.3, "mean_absolute_difference_as_percent_of_the_mean_size": 3.8, "mean_absolute_difference_in_changes_between_members_as_percent_of_their_mean_size": 9.1}, "PBE0-D4 against rev-vdW-DF2": {"on_each_member's_sign": {"agree": 3, "disagree": 0}, "on_each_pair's_order": {"agree": 3, "disagree": 0}, "mean_difference": 19.0, "mean_absolute_difference_as_percent_of_the_mean_size": 6.4, "mean_absolute_difference_in_changes_between_members_as_percent_of_their_mean_size": 69.7}}}]}